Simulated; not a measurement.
{"formula": "SrSi7P10", "space_group": "P1", "property": "point defect", "of": {"defect": "P on Si's site", "site": ["Si", "1a", 0.6662, 0.3803, 0.1713]}, "method": {"name": "r²SCAN supercell at one k-point, searched from several starting structures in PBEsol, corrected for its size, and set against HSE06's band edges", "program": "VASP 6.6.1, with our DFT code for the band edges and the permittivity, and pydefect 0.10.1 for the correction", "known_error": "This sort of defect wasn't checked systematically, but donors' levels deeper than 0.1 eV were 0.4 eV from measured ones on average, and anion vacancies' 0.6 eV; formation energies were 0.5 eV off for Schottky and Frenkel pairs, nearly all in halides, and a like calculation of neutral oxygen vacancies was 0.8 eV off."}, "notes": ["Charges from +1 to −1 were calculated, in a supercell of 54 atoms whose images lie 9.5 Å apart. There, at one mean-value k-point, away from Γ, VASP relaxed eleven defect structures with PBEsol, and then, with r²SCAN, the best at each charge that the defect held. A relaxation stops, often at its first step in the second functional, once it is predicted to gain under 4 meV more in the first or 8 meV in the second, and that gain is counted. One that runs out of steps may have up to 50 meV left. The size correction (after Kumagai and Oba) uses a static permittivity of 14.8 to 19.0 by axis. Of three sites it is on the one that is lowest at a charge of +1, by 0.10 and 0.25 eV in PBEsol. Its other charges were started only there, and on another site its levels may differ. Of the seven sites that Si has, only three were calculated.", "Only the nearest neighbours are listed, so longer bonds may be left out."], "values": {"host_band_gap_eV": 1.36, "stable_charges": [1, -1], "further_charges_may_be_stable": true, "transition_levels": [{"charges": "+1/-1", "above_valence_band_eV": 1.15, "below_conduction_band_eV": 0.21}], "formation_energy_with_fermi_level_at_valence_band_top_eV": {"+1": -0.11, "0": 1.09, "-1": 2.2}, "formation_energy_with_fermi_level_in_mid_gap_eV": 0.57, "growth_for_these_energies": {"favours_the_defect": "most", "chemical_potentials_from_elements_at_0_K_eV": {"P": -0.08, "Si": -0.31}, "in_equilibrium_with": ["solid SiP₂ from the Materials Project", "solid Sr₃Si₈P₁₄ (structure by analogy)"]}, "opposite_growth": {"chemical_potentials_from_elements_at_0_K_eV": {"P": -0.2, "Si": -0.16}, "in_equilibrium_with": ["solid SiP from the Materials Project", "solid Sr₃Si₈P₁₄ (structure by analogy)"], "adds_to_formation_energy_eV": 0.28}, "capture_of_a_carrier": {"charge_before": -1, "captures": "hole", "zero_phonon_line_eV": 1.1, "relaxation_energy_eV": 0.29, "mean_phonon_energy_meV": 30, "huang_rhys_factor": 9.4, "classical_barrier_to_nonradiative_capture_eV": 0.58, "emission_peak_if_radiative_eV": 0.81, "emission_width_at_300_K_eV": 0.3}}, "structure": {"cell": {"a": 6.185, "b": 8.095, "c": 8.193, "alpha": 106.77, "beta": 99.14, "gamma": 105.19}, "sites": [["Sr", "1a", -0.0001, 0.0031, 0.0009], ["Si", "1a", 0.0431, 0.8233, 0.4481], ["Si", "1a", 0.2342, 0.5837, 0.0865], ["Si", "1a", 0.4197, 0.2963, 0.7406], ["Si", "1a", 0.4875, 0.6384, 0.5226], ["Si", "1a", 0.5702, 0.0096, 0.363], ["Si", "1a", 0.6662, 0.3803, 0.1713], ["Si", "1a", 0.9501, 0.4617, 0.6196], ["P", "1a", 0.1027, 0.3513, 0.8182], ["P", "1a", 0.2136, 0.7252, 0.6468], ["P", "1a", 0.28, 0.092, 0.4569], ["P", "1a", 0.3508, 0.4269, 0.2509], ["P", "1a", 0.443, 0.8462, 0.081], ["P", "1a", 0.5452, 0.1608, 0.9139], ["P", "1a", 0.6722, 0.5546, 0.7285], ["P", "1a", 0.7579, 0.9046, 0.5586], ["P", "1a", 0.8392, 0.2518, 0.3473], ["P", "1a", 0.9161, 0.6389, 0.1644]], "relaxed_in": "r²SCAN", "starting_structure": "a calculated one from the Open Quantum Materials Database"}, "ground_state": {"method": "r²SCAN", "program": "our DFT code", "energy_above_hull_meV_per_atom": 0, "magnetic_order": "none"}, "notes_on_the_results": {"notes": ["Aligned by the mean electrostatic potential, HSE06's valence-band top lies 0.28 eV below r²SCAN's, and its conduction-band bottom 0.08 eV above r²SCAN's, whose gap is 1.00 eV with the supercell's settings. Unless it is said below, a deep level stays put while those edges move, so its depth changes by that edge's shift.", "The level (+1/−1) takes more than one electron at once, but there the charge 0 lies 0.05 eV higher, so near that a negative U isn't shown.", "At a charge of +1, it has 4 P at 2.14 to 2.25 Å, where Si had 4 P at 2.19 to 2.30 Å. At a charge of −1, it has 4 P at 2.18 to 2.43 Å, where Si had 4 P at 2.19 to 2.30 Å, and lies 0.3 Å off the site.", "At a charge of −1 the defect can capture a hole from the valence-band top, which frees 1.10 eV. The atoms then move, by 2.9 amu^½ Å in mass-weighted distance, and give 0.29 eV to phonons, so the emission peaks at 0.81 eV. Of that relaxation, 0.06 eV is the correction for the cell's size, mostly for the ions' polarisation beyond it. The motion and its forces are only those within the cell. By the forces that set off that motion, the phonons' mean energy is 30 meV, and so the Huang–Rhys factor is 9.4. That makes the band 0.22 eV wide at half its height in the cold, and 0.30 eV at 300 K. The two states' parabolas cross 0.58 eV up, which is the classical barrier to capture without light. Any error in HSE06's gap passes into these energies. This capture is at the level (0/−1), 1.10 eV above the valence-band top and 0.26 eV below the conduction-band bottom. That isn't among the levels above, since the state at a charge of 0 misses being stable by 0.05 eV where it comes nearest. In that state, with one unpaired electron and 61% of the atoms' spin on three P, it has 4 P at 2.15 to 2.31 Å, where Si had 4 P at 2.19 to 2.30 Å. Stiff modes rule the phonons' mean energy, so the Huang–Rhys factor is a lower bound. In our tests in GaN, this method's emission peaks were 0.15 to 0.9 eV too low.", "With the Fermi level less than 0.11 eV above the valence-band top its energy is below zero, so it would form until it had pushed the Fermi level back.", "The remaining notes are on the crystal's structure and ground state.", "At its size, the gap in r²SCAN is typically 20 to 40% too narrow, by our tests, and can be under half the real one."]}, "run_times": {"this_property": ["Our DFT code, r²SCAN single point (18 atoms, 36 k-points): 31 s on 4 vCPUs (AMD EPYC).", "Our DFT code, HSE06 single point with band energies (18 atoms, 45 k-points, bands at 5 k-points): 3.4 min on 32 vCPUs (AMD EPYC).", "Our DFT code, r²SCAN single point with band energies (18 atoms, 60 k-points, bands at 4 k-points): 13 s on 16 vCPUs (AMD EPYC).", "Our DFT code, r²SCAN DFPT Γ-point phonons, permittivity and Born charges with their ground state (18 atoms, 80 k-points, further k-points of its own for the field's response): 3.3 min on 16 vCPUs (AMD EPYC).", "pydefect, finite-size charge corrections, 11 runs: 2 to 3 s each on 4 vCPUs, summing to 25 s.", "Its runs, timed or not, include those on the perfect crystal, and any on an element, but not those behind its hull of competing phases."]}}